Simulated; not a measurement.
{"step": "RuOF* → RuO* + F*", "covered_by": "O*, 8 in the cell, or 7.9 a nm²", "face": "Ru(0001)", "about": "Part of a network of reactions for the thermal atomic layer deposition of Ru on itself. The slab was cut from the crystal at rev-vdW-DF2's lattice (a = 2.711, c = 4.276 Å), and is 6.4 Å thick, with its lowest 50% of atoms held. In rev-vdW-DF2's tests of this slab with Cl, CO and an adatom, a finer k-mesh than the energies' moved an energy of adsorption by up to 0.01 eV (0.5%), a wider cell (where the site was the same) by 0.01 eV (0.6%), and more held layers by 0.07 eV (3.3%), where the percentages are of those energies' mean size.", "method": "Plane-wave PAW DFT in our DFT code. rev-vdW-DF2 made the structures and vibrations, from starts that learned potentials proposed, and r²SCAN+rVV10, optB88-vdW and RPBE are single points on those structures. optB88-vdW is close kin to rev-vdW-DF2, so their agreement shows little. RPBE has no dispersion, so it binds large fragments too weakly, to the slab and to each other. A star marks what is adsorbed. Energies are electronic, with no zero-point energy unless they say so. PET-MAD ran with D3 dispersion. The slab is Ru64, with its lowest 32 atoms held, in a cell of 1.02 nm² by 22.5 Å, with a dipole correction. Its k-mesh is 2×2 shifted for structures and 3×3 shifted for energies, which are extrapolated from a Gaussian smearing of 0.2 eV. Each energy had a search for lower electronic states. rev-vdW-DF2's also tested for a magnet, and the other methods have spin only where it found one. In a bond or a structure the slab's atoms are marked (s) and the layer's (l), and z is from the slab's highest atom under the layer alone. Atoms count as bonded within 1.22 times the sum of their covalent radii plus 0.1 Å, and hollows of different stacking aren't told apart. Wavenumbers are with the slab held still, so by the reduced mass the stretch of a bond to one of its atoms is too low, by up to about half where that atom is much the lighter. The layer is held still too, so the stretch of a heavy atom's bond to one of its light atoms can be several times too low. The layer's copies are spectators, and whatever the equation names is added to them. Every structure has that same count, which stay whole on the slab but are arranged anew, and its energy is taken against the layer alone, as its own search arranged it, which needn't be the lowest way. What is added can squeeze the spectators into the rest of a small cell, which can cost more than on a wide face at this coverage. Only a metal atom that is added, bare or in a complex, may bond to spectators, and not if one of its ligands is their like. Any other bond to one counts as another species, and so as another step. Whether such a layer would form, or last at a process's temperature, isn't tested here. Each reactant and product is at its lowest found, in a cell of its own with the whole layer.", "the_layer_alone_in_rev-vdW-DF2": {"copies_by_their_bonds": {"O to 3 Ru": 8}}, "search": "The learned potential PET-MAD began 18 scans and 40 guesses with the bonds half made, tried tops in 112 further arrangements of the spectators, and refined the lowest. DFT tried 4 of its lowest paths, and a lower one may exist. Moves between sites, of the spectators too, are taken to be faster than the step.", "known_errors": ["Against 15 barriers of small molecules on Ru, Rh, Ir and NiAl, derived from measurements (three are those of functionals that match molecular beams, one of them RPBE), the mean absolute error was 0.41 eV (46% of the mean size) in rev-vdW-DF2, 0.50 (55%) in r²SCAN+rVV10, 0.35 (39%) in optB88-vdW and 0.16 (18%) in RPBE. On average rev-vdW-DF2 put the 7 from the gas 0.56 eV (77%) too low, the 5 splittings on the surface 0.29 eV (31%) too low and the 3 recombinations 0.28 eV (22%) too high. In rev-vdW-DF2, 29 differences between them of over 0.2 eV (0.87 on average) were 58% off, and 86% had the right sign. So rev-vdW-DF2 missed our pass mark (0.2 eV and 25%, with differences under 50% off and 85% right in sign). RPBE met it. Trends between faces are barely tested. No measured case had a halogen, a precursor or a large ligand, or was on Mo or a silicide.", "In all 26 whole reactions that were checked against tabulated enthalpies (of metal halides, carbonyls and RuO₄), all four methods put the way from the gaseous precursor to the film too far uphill, by a mean 1.6 to 1.9 eV a molecule (47% to 57% of the mean size). Their spread doesn't show this error, and how it's shared among the steps is unknown.", "That check is of clean faces. Among spectators only two values were checked, water's binding among O on Ru and CO's barrier to burning among O on Rh (with 0.44 of a layer, against the measured 0.5), and the mean absolute error was 0.18 eV (20% of the mean size) in rev-vdW-DF2, 0.33 (37%) in r²SCAN+rVV10, 0.18 (21%) in optB88-vdW and 0.27 (30%) in RPBE. These are too few for a pass.", "A lower arrangement may exist. A fragment that is no step's reactant has seldom had such a start.", "Of 161 random states and tops on covered faces, a search twice as long from another seed found one lower by over 0.1 eV for 29 (18%), by 1.12 eV at most, and only a higher one for 25. It found one for 1 of the 2 that had none.", "In 14 random cases with no spin in the narrower cells, VASP's r²SCAN+rVV10 gave the saddles' heights over their two ends within 0.008 eV of this program's on average (1.0% of their mean size), and 0.04 eV at worst."], "outcome": "The top is a saddle that was converged on DFT's forces, with a negative curvature along its mode. DFT relaxations from its two sides gave the structures before and after it. Those could stop at 0.05 eV/Å, so either may be a shelf and no true minimum.", "top_above_the_reactants_eV": {"covered": {"rev-vdW-DF2": 1.28, "r²SCAN+rVV10": 1.37, "optB88-vdW": 1.25, "RPBE": 1.17, "range": "0.20 eV, 16% of their mean size (0.12 eV without RPBE)"}, "clean": {"rev-vdW-DF2": 0.83, "r²SCAN+rVV10": 0.77, "optB88-vdW": 0.82, "RPBE": 0.98}}, "top_above_the_products_eV": {"covered": {"rev-vdW-DF2": 0.26, "r²SCAN+rVV10": 0.28, "optB88-vdW": 0.25, "RPBE": 0.32, "range": "0.07 eV, 25% of their mean size (0.03 eV without RPBE)"}, "clean": {"rev-vdW-DF2": 0.42, "r²SCAN+rVV10": 0.37, "optB88-vdW": 0.41, "RPBE": 0.6}}, "reaction_energy_eV": {"covered": {"rev-vdW-DF2": 1.01, "r²SCAN+rVV10": 1.09, "optB88-vdW": 1.0, "RPBE": 0.84, "range": "0.25 eV, 25% of their mean size (0.09 eV without RPBE)", "signs": "agree"}, "clean": {"rev-vdW-DF2": 0.42, "r²SCAN+rVV10": 0.41, "optB88-vdW": 0.41, "RPBE": 0.38}}, "rise_of_the_top_from_the_clean_face_eV": {"rev-vdW-DF2": 1.63, "r²SCAN+rVV10": 1.88, "optB88-vdW": 1.65, "RPBE": 1.44, "range": "0.44 eV, 27% of their mean size (0.25 eV without RPBE)", "signs": "agree"}, "rates": {"about": "By transition-state theory, at kT/h over the highest in free energy of the top and the two sides, with no tunnelling, diffusion or count of equivalent paths. Where two fragments meet, a constant is per site, and is to be multiplied by both coverages. The adsorbate's atoms vibrate harmonically on a rigid slab, with imaginary modes and those under 50 cm⁻¹ raised to that, which understates the entropy of what is loosely bound. They leave out the layer's own vibrations and the entropy of its arrangements.", "°C": [200, 300, 400], "forward": {"rev-vdW-DF2_zero_point_change_to_the_top_eV": -0.03, "rev-vdW-DF2_prefactor_over_the_top_at_300_°C_per_s": "1.2e+13", "log10_rate_constant_per_s": {"rev-vdW-DF2": [-0.3, 2.1, 3.7], "r²SCAN+rVV10": [-1.3, 1.3, 3.0], "optB88-vdW": [0.0, 2.3, 3.9], "RPBE": [0.9, 3.0, 4.6], "range": [2.2, 1.7, 1.6], "range_without_RPBE": [1.3, 1.0, 0.9]}}, "backward": {"rev-vdW-DF2_zero_point_change_to_the_top_eV": -0.01, "rev-vdW-DF2_prefactor_over_the_top_at_300_°C_per_s": "2.2e+12", "log10_rate_constant_per_s": {"rev-vdW-DF2": [9.7, 10.1, 10.5], "r²SCAN+rVV10": [9.5, 10.0, 10.4], "optB88-vdW": [9.7, 10.2, 10.5], "RPBE": [9.0, 9.6, 10.0], "range": [0.7, 0.6, 0.5], "range_without_RPBE": [0.2, 0.2, 0.1]}}}, "in_rev-vdW-DF2": {"apart": {"RuOF*": "Ru to 3 Ru; O to 1 Ru", "RuO*": "Ru to 4 Ru", "F*": "F to 1 Ru"}, "along_the_path": {"before": {"eV_against_the_top_on_the_structures_mesh": -0.59, "parting_Ru1–F2_Å": 1.96, "bonded": "Ru to 3 Ru; F to 1 Ru"}, "top": {"eV_against_the_top_on_the_structures_mesh": 0.0, "parting_Ru1–F2_Å": 2.72, "bonded": "Ru to 3 Ru; F to 1 Ru"}, "after": {"eV_against_the_top_on_the_structures_mesh": -0.03, "parting_Ru1–F2_Å": 3.32, "bonded": "Ru to 4 Ru; F to 1 Ru"}}, "at_the_top": {"bonds_to_the_slab_Å": {"Ru1–Ru(s)": [2.32, 2.56, 2.62], "F2–Ru(s)": [1.98]}, "own_bonds_Å": {"Ru1–O3": 1.68}, "bader_charge_e": -0.32, "bader_charges_e": {"Ru1": 0.86, "F2": -0.61, "O3": -0.57}, "work_function_eV": {"the_layer_alone": 6.06, "with_it": 6.67}, "wavenumbers_cm-1": "75i 61 81 118 132 161 192 435 922", "to_the_nearest_spectators_Å": ["Ru1–O(l) 3.05", "Ru1–O(l) 3.10", "F2–O(l) 3.28"], "structure_Å": "Ru1 0.00 0.00 1.85; F2 2.50 1.07 1.89; O3 -0.30 0.27 3.47; Ru(s) 1.44 -1.15 -0.02; Ru(s) 0.07 1.22 -0.13; Ru(s) -1.35 -1.14 -0.01; Ru(s) 2.76 1.16 -0.07; O(l) -1.35 -2.66 1.25; O(l) 1.47 -2.67 1.26; O(l) 2.76 4.27 1.20"}}, "run_times": ["a search for a fragment's layers with the learned potential PET-MAD (82 atoms): 707 s on 16 vCPUs (AMD EPYC).", "anneals by molecular dynamics, and relaxations with a learned potential, and not DFT (72 atoms): 100 s on one shared H100.", "relaxations with a learned potential, and not DFT (72 atoms): 1 s on one shared H100.", "rev-vdW-DF2 relaxation of a slab in our DFT code, 4 runs (72 atoms): 32 to 37 s each on 16 vCPUs (AMD EPYC).", "rev-vdW-DF2 single point on a slab in our DFT code, with a search for lower electronic states, 3 runs (72 to 75 atoms): 19 to 396 s each on 16 vCPUs (AMD EPYC, Intel Xeon).", "a search for a fragment's poses with the learned potential PET-MAD (67 atoms): 447 s on 16 vCPUs (AMD EPYC).", "a search for a step's saddles with the learned potential PET-MAD, 2 runs (67 to 75 atoms): 680 to 1,466 s each on 16 vCPUs (AMD EPYC).", "a search for a fragment's poses among spectators with the learned potential PET-MAD (75 atoms): 107 s on 16 vCPUs (AMD EPYC).", "rev-vdW-DF2 search for a saddle and its ends in our DFT code, with the learned potential PET-MAD choosing the steps (75 atoms): 2,096 s on 16 vCPUs (Intel Xeon).", "r²SCAN+rVV10 single point on a slab in our DFT code, with a search for lower electronic states, 2 runs (72 to 75 atoms): 129 to 165 s each on 16 vCPUs (AMD EPYC).", "optB88-vdW single point on a slab in our DFT code, with a search for lower electronic states, 2 runs (72 to 75 atoms): 36 to 75 s each on 16 vCPUs (AMD EPYC, Intel Xeon).", "RPBE single point on a slab in our DFT code, with a search for lower electronic states, 2 runs (72 to 75 atoms): 29 to 65 s each on 16 vCPUs (AMD EPYC, Intel Xeon).", "rev-vdW-DF2 force constants of an adsorbate by finite differences in our DFT code (75 atoms): 529 s on 16 vCPUs (Intel Xeon)."]}